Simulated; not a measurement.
{"formula": "CaCdPb", "space_group": "P-62m", "property": "band gap", "method": {"name": "HSE06, without phonons or spin–orbit coupling, but for the values that name the coupling", "program": "dft", "known_error": "In our tests HSE06 closed several narrow gaps, of up to 0.3 eV, and an optical one of 0.75 eV. A zero can also be false where the real crystal has a lower symmetry."}, "notes": ["The remaining notes are on the crystal's structure and ground state.", "A real form can lie above another if it is made at high pressure or temperature. DFT can also misrank two forms, as r²SCAN puts rutile above anatase, and hcp Co above bcc."], "caution": "The crystal's structure or ground state is in some doubt; see the notes after the results.", "values": {"band_gap_eV": 0.0, "band_gap_with_spin_orbit_eV": 0.0}, "structure": {"cell": {"a": 7.795, "c": 4.746}, "sites": [["Ca", "3f", 0.4253, 0, 0], ["Cd", "3g", 0.7493, 0, 0.5], ["Pb", "1a", 0, 0, 0], ["Pb", "2d", "1/3", "2/3", 0.5]], "relaxed_in": "r²SCAN", "starting_structure": "a calculated one from the Materials Project"}, "ground_state": {"method": "r²SCAN", "program": "dft", "energy_above_hull_meV_per_atom": 8, "band_gap_eV": 0.0, "band_gap_with_spin_orbit_eV": 0.0, "magnetic_order": "none"}, "notes_on_the_results": {"notes": ["The valence and conduction bands overlap, by at least 0.52 eV.", "When HSE06 is made self-consistent with spin–orbit coupling, any gap is still under 0.05 eV.", "The remaining notes are on the crystal's structure and ground state.", "The crystal lies 8 meV per atom above another structure of this formula, one from our own calculations in space group P6_3mc."]}, "run_times": {"this_property": ["HSE06 single point with band energies (9 atoms, 96 k-points, bands at 6 k-points): 1.9 min on 16 vCPUs (AMD EPYC).", "HSE06+SOC single point with band energies (9 atoms, 96 k-points, bands at 2 k-points): 6.9 min on 32 vCPUs (AMD EPYC).", "Together these used 4.2 vCPU-hours."]}}